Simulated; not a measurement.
{"formula": "MoGe2", "space_group": "Pnma", "property": "pair of antisites", "of": {"defect": "Ge and Mo on each other's sites", "charge": 0}, "method": {"name": "r²SCAN supercell, relaxed in a fixed cell", "program": "dft", "known_error": "It wasn't checked against measurement; in seven tests a larger cell changed it by up to 0.34 eV, and may change it by more where the two atoms aren't neighbours or leave their sites."}, "notes": ["Two nearby atoms of unlike elements, from among Ge and Mo, were exchanged in a supercell of 48 atoms that repeats every 9.4 Å, and all atoms were relaxed in the fixed cell.", "An element's sites are numbered in the order in which the structure lists them."], "values": {"energy_to_exchange_two_nearby_atoms_eV": 4.05}, "structure": {"cell": {"a": 6.349, "b": 3.462, "c": 8.575}, "sites": [["Mo", "4c", 0.2498, 0.25, 0.1711], ["Ge", "4c", 0.0632, 0.25, 0.8685], ["Ge", "4c", 0.1352, 0.25, 0.4597]], "relaxed_in": "r²SCAN", "starting_structure": "a measured one from the Crystallography Open Database"}, "ground_state": {"method": "r²SCAN", "program": "dft", "energy_above_hull_meV_per_atom": 0, "magnetic_order": "none"}, "notes_on_the_results": {"notes": ["The cheapest pair is Ge2–Mo (2.61 Å), whose exchange takes 4.05 eV.", "The mean distance to the atoms that were nearest to each site goes from 2.62 to 2.76 Å with Mo on Ge2's site (3 Mo and 5 Ge, which end at 2.51 to 3.43 Å) and from 2.67 to 2.78 Å with Ge on Mo's site (8 Ge and 1 Mo, which end at 2.43 to 3.18 Å). The distances that shorten by 0.4 Å or more, to under 3.6 Å, are 1 Ge–Mo from 3.09 to 2.52 Å, 2 Ge–Mo from 3.46 to 3.00 Å, 1 Ge–Mo from 3.53 to 3.12 Å and 1 Mo–Mo from 4.06 to 3.57 Å. Besides, 1 Ge and 1 Mo move by 0.7 to 0.8 Å.", "A learned potential (PET-OMat) gave DFT its first guesses, and found no other low minimum by pushing the atoms around this pair, leaving aside any in which it goes back. Also relaxed: Ge2–Mo (2.58 Å), 0.62 eV higher; Ge1–Mo (2.66 Å), 0.81 eV higher. Further pairs were relaxed only with that potential, which puts Ge1–Mo (2.70 Å), Ge2–Mo (2.69 Å) and Ge1–Mo (2.85 Å) higher, though it can misrank them."]}, "run_times": {"this_property": ["The learned potential PET-OMat, relaxations of a supercell with an antisite pair (48 atoms, 6 defect positions): 23 s on 16 vCPUs (Intel Xeon).", "r²SCAN relaxation in a fixed cell, 4 runs (48 atoms, 3×3×3 k-mesh): from 50 s (7 steps) to 1.7 min (6 steps) on 16 vCPUs (AMD EPYC), summing to 5.0 min.", "r²SCAN single point, 8 runs: from 14 s (12 atoms, 864 k-points) to 3.7 min (48 atoms, 6×6×6 k-mesh) on 16 vCPUs (AMD EPYC), summing to 12 min.", "r²SCAN single point (12 atoms, 108 k-points): 9 s on 4 vCPUs (AMD EPYC).", "Together these used 4.6 vCPU-hours.", "Its runs, timed or not, include those on the perfect crystal."]}}